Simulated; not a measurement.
{"formula": "La3Pd6Al2", "space_group": "Im-3m", "property": "orbital make-up of the electronic states", "method": {"name": "r²SCAN, with Löwdin's projections of the states", "program": "our DFT code", "known_error": "In our tests on 61 crystals, our DFT code and VASP agreed within 0.05 eV on a centre and 1 point on a share nine times in ten, but another choice of orbitals often changes a share by 10 to 60% of itself, and typically moves a centre by 0.1 eV, or by 0.3 for an early metal's d and 0.7 for a metal's p."}, "notes": ["Our DFT code projects the states on free atoms' orbitals, made orthogonal by Löwdin's method, and our own script averages over energy, so counts and shares are approximate.", "A shell's centre is the mean energy of the middle 80% of its filled states, over all its element's atoms, and its marks are the means around their 10% and 90% points. Its count includes its share of the bonds, so a formally empty shell has one too.", "Energies are from the Fermi level, and states are counted down to −12 eV, or −17 for La 5d and Al 3p. A shell may have gaps between its marks, so its centre is a mean and needn't be a level. Weight in a distant band can pull a mark far out, and the centre too.", "Densities of states are of both spins, and are converged to about 5%, except beside narrow peaks and in dips. Those at the Fermi level are averaged over about 0.1 eV, so beside a steep edge they take in its tail.", "The rest of the states lies in shells that aren't named, such as most elements' outer s, or in no orbital, as between the atoms. Most metals' empty p shells aren't projected on, so their neighbours' counts and shares take in part of that weight.", "The d shell of La is wide enough to take in part of the neighbours' states, so its weight in the filled states and at the Fermi level can be too high.", "The f shell of La is empty in the free atom, so its count is mixed in from other states, and its weight in the filled states and at the Fermi level depends much on the projection."], "caution": "The crystal's structure or ground state is in some doubt; see the notes after the results.", "structure": {"cell": {"a": 9.677}, "sites": [["La", "12e", 0.2957, 0, 0], ["Pd", "24h", 0, 0.3257, 0.3257], ["Al", "8c", 0.25, 0.25, 0.25]], "relaxed_in": "r²SCAN", "starting_structure": "a calculated one from the Alexandria database"}, "values": {"filled_shells": {"La 5d": {"electrons_per_atom": 2.1, "centre_eV": -2.39, "lower_mark_eV": -5.2, "upper_mark_eV": -0.3}, "La 4f": {"electrons_per_atom": 0.2, "centre_eV": -2.37, "lower_mark_eV": -4.4, "upper_mark_eV": -0.2}, "Pd 4d": {"electrons_per_atom": 9.3, "centre_eV": -3.38, "lower_mark_eV": -4.7, "upper_mark_eV": -2.0}, "Al 3p": {"electrons_per_atom": 2.0, "centre_eV": -2.83, "lower_mark_eV": -5.1, "upper_mark_eV": -0.3}}, "states_at_the_fermi_level_per_eV_per_atom": 0.38, "mean_states_per_eV_per_atom_in_ranges_from_the_fermi_level": {"−1.5 to 0 eV": 0.45, "−0.3 to 0 eV": 0.49, "0 to 0.3 eV": 0.51, "0 to 1.5 eV": 0.66}, "shares_at_the_fermi_level_percent": {"La 5d": 40, "Al 3p": 25, "Pd 4d": 15, "La 4f": 5, "the rest": 15}, "states_at_the_fermi_level_per_eV_per_atom_of_its_element": {"La 5d": 0.56, "La 4f": 0.063, "Pd 4d": 0.1, "Al 3p": 0.52}}, "ground_state": {"method": "r²SCAN", "program": "our DFT code", "energy_above_hull_meV_per_atom": 35, "magnetic_order": "ferromagnetic"}, "notes_on_the_results": {"notes": ["Within 1.5 eV of the Fermi level the density of states, per eV and atom and averaged over about 0.1 eV, is highest (1.28) at +0.60 eV. It stays above half of that from +0.23 to +0.83 eV. Within 1.5 eV of the Fermi level it is lowest (0.33) at −1.05 eV.", "The remaining notes are on the crystal's structure and ground state.", "DFT often gives a metal weak moments that the real one lacks, so this one's may not be real."]}, "run_times": {"this_property": ["Our DFT code, r²SCAN single point with density of states (22 atoms, 5×5×5 k-mesh, 10×10×10 k-mesh for the density of states, spin-polarised): 2.1 min on 16 vCPUs (Intel Xeon)."]}}